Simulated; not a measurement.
{"formula": "C24H20FeN10O2", "space_group": "P-1", "property": "Bader charges", "method": {"name": "r²SCAN+rVV10, with Bader's analysis of the density", "program": "our DFT code", "known_error": "In our tests on over 100 crystals, our DFT code's and VASP's mean charges of an element differed by 0.01 e in the median, and by about 0.3 e at most, in perchlorates, where our DFT code's match a calculation with all the electrons."}, "notes": ["Sites are numbered by element in the order of the structure's list, and are given only where an element's atoms differ by 0.05 e or more.", "A Bader charge is not an oxidation state: in a salt it's usually smaller, and in an alloy it also counts how the atoms share the space.", "Our own script averages the atoms' charges, and gives any maximum of the density on a bond between two like atoms of a non-metal or metalloid to those atoms.", "The remaining notes are on the crystal's structure and ground state.", "Without a U, the gap in r²SCAN+rVV10 of a compound with moments on an open d shell can be several times too narrow.", "r²SCAN+rVV10 can choose the wrong magnetic order, or give one to a crystal that really has none."], "structure": {"cell": {"a": 7.884, "b": 8.523, "c": 9.549, "alpha": 101.79, "beta": 106.03, "gamma": 100.29}, "sites": [["Fe", "1a", 0, 0, 0], ["C", "2i", 0.0095, 0.5705, 0.5631], ["C", "2i", 0.06, 0.1744, 0.3365], ["C", "2i", 0.0725, 0.2995, 0.4594], ["C", "2i", 0.1102, 0.5824, 0.7127], ["C", "2i", 0.1159, 0.7128, 0.8283], ["C", "2i", 0.2726, 0.5505, 0.2018], ["C", "2i", 0.3274, 0.7727, 0.403], ["C", "2i", 0.3727, 0.1412, 0.792], ["C", "2i", 0.3716, 0.4683, 0.2923], ["C", "2i", 0.4278, 0.6995, 0.5017], ["C", "2i", 0.417, 0.0114, 0.1543], ["C", "2i", 0.4501, 0.5419, 0.4478], ["O", "2i", 0.0218, 0.1966, 0.9057], ["N", "2i", 0.0286, 0.8319, 0.807], ["N", "2i", 0.2488, 0.6998, 0.2551], ["N", "2i", 0.2846, 0.051, 0.0989], ["N", "2i", 0.3058, 0.2536, 0.7993], ["N", "2i", 0.4311, 0.0093, 0.7687], ["H", "2i", 0.0846, 0.7695, 0.1559], ["H", "2i", 0.1255, 0.223, 0.8682], ["H", "2i", 0.1269, 0.0755, 0.352], ["H", "2i", 0.1501, 0.2954, 0.571], ["H", "2i", 0.1828, 0.4907, 0.7415], ["H", "2i", 0.1917, 0.7219, 0.9445], ["H", "2i", 0.2072, 0.4922, 0.0816], ["H", "2i", 0.3073, 0.894, 0.445], ["H", "2i", 0.3812, 0.3469, 0.239], ["H", "2i", 0.4841, 0.7646, 0.62]], "relaxed_in": "r²SCAN+rVV10", "starting_structure": "a measured one from the Crystallography Open Database"}, "values": {"mean_charges_e": {"Fe": 1.6, "C": 0.47, "O": -1.29, "N": -1.41, "H": 0.19}, "charges_of_unlike_sites_e": {"C1": -0.01, "C2": 0.53, "C3": -0.04, "C4": -0.03, "C5": 0.54, "C6": 0.55, "C7": 0.55, "C8": 1.76, "C9": -0.01, "C10": -0.02, "C11": 1.77, "C12": -0.01, "N1": -1.33, "N2": -1.33, "N3": -1.43, "N4": -1.39, "N5": -1.54, "H1": 0.63, "H2": 0.63, "H3": 0.06, "H4": 0.11, "H5": 0.1, "H6": 0.07, "H7": 0.09, "H8": 0.06, "H9": 0.1, "H10": 0.08}, "mean_basin_volumes_Å3": {"Fe": 9.1, "C": 9.9, "O": 17.0, "N": 17.1, "H": 5.4}}, "ground_state": {"method": "r²SCAN+rVV10", "program": "our DFT code", "energy_above_hull_meV_per_atom": 235, "magnetic_order": "antiferromagnetic"}, "notes_on_the_results": {"notes": ["The basins leave out 4% of the cell, where the density is under 0.001 electrons per bohr³.", "The remaining notes are on the crystal's structure and ground state.", "Its volume ends 7% smaller than in the measured structure from which it began. The calculation leaves out thermal and zero-point expansion."]}, "run_times": {"this_property": ["Our DFT code, r²SCAN+rVV10 single point with Bader charges (114 atoms, 48 k-points, spin-polarised): 6.3 min on 32 vCPUs (Intel Xeon)."]}}